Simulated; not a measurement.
{"formula": "MgZn2Ti3O8", "space_group": "C2/m", "property": "dielectric response", "method": {"name": "r²SCAN+U (U = 1.4 eV on Ti) finite displacements for the vibrations and the Born charges, by forces and Berry phases, and HSE06 perturbation theory for the electronic permittivity, at 0 K, in its magnetic order", "program": "dft", "known_error": "In our tests of this method on magnetic insulators in which HSE06 gave a value, most of them with a U, the electronic permittivity was typically 5% from the measured one (12 crystals, whose mean errors reached 10%), and the static one typically 7% (15, many measured at room temperature, whose mean errors reached 21%)."}, "notes": ["Perturbation theory here doesn't take r²SCAN with spin, so the electronic permittivity is HSE06's, on the same structure.", "The indices and the reflectance, at normal incidence, hold well below the gap and above the vibrations, and the polarisability is by Clausius and Mossotti's relation. A single permittivity is a mean over directions, and the single index and the reflectance follow from the mean electronic permittivity. The principal indices are listed lowest first, and the birefringence is their spread.", "Tensors have x along a and y in the plane of a and b, and a Born tensor is that of the atom at its site's listed position, with a row for each direction of the field. An element's sites are numbered in the structure's order.", "The listed frequencies are harmonic, at Γ and transverse, with each degenerate set given once. Stability away from Γ wasn't calculated.", "The remaining notes are on the crystal's structure and ground state.", "r²SCAN+U can choose the wrong magnetic order, or give one to a crystal that really has none.", "A U can give moments to a compound with one d electron that really has none, as it does the metal SrVO₃, and VO₂, whose ions really pair.", "With a U, an order of the d orbitals can distort a crystal far more than it really does."], "caution": "Some of these results are doubtful; see the notes after them.", "structure": {"cell": {"a": 10.315, "b": 6.004, "c": 5.97, "beta": 124.6}, "sites": [["Mg", "2a", 0, 0, 0], ["Zn", "4i", 0.3775, 0, 0.1325], ["Ti", "2c", 0, 0, 0.5], ["Ti", "4f", 0.25, 0.25, 0.5], ["O", "4i", 0.2374, 0, 0.7284], ["O", "4i", 0.2444, 0, 0.2756], ["O", "8j", 0.0066, 0.2275, 0.2668]], "relaxed_in": "r²SCAN+U (U = 1.4 eV on Ti)", "starting_structure": "a calculated one from the Materials Project"}, "values": {"static_permittivity": 28.6, "electronic_permittivity": 5.28, "ionic_permittivity": 23.3, "refractive_index": 2.3, "principal_refractive_indices": [1.99, 2.288, 2.578], "birefringence": 0.588, "reflectance_below_the_gap": 0.155, "electronic_polarisability_Å3_per_formula_unit": 21.4, "static_permittivity_tensor": [[54.5, 0, 2.4], [0, 20.0, 0], [2.4, 0, 11.2]], "electronic_permittivity_tensor": [[6.65, 0, 0], [0, 5.23, 0], [0, 0, 3.96]], "born_charges_e": [{"site": "Mg", "mean": 1.98, "tensor": [[1.7, 0, -0.04], [0, 1.55, 0], [-0.03, 0, 2.7]]}, {"site": "Zn", "mean": 2.35, "tensor": [[2.18, 0, -0.08], [0, 2.29, 0], [0.04, 0, 2.58]]}, {"site": "Ti1", "mean": 7.1, "tensor": [[11.18, 0, -0.73], [0, 6.26, 0], [-0.28, 0, 3.85]]}, {"site": "Ti2", "mean": 2.5, "tensor": [[1.46, -1.51, -0.01], [-0.84, 3.68, 1.01], [-0.13, 0.59, 2.37]]}, {"site": "O1", "mean": -2.38, "tensor": [[-2.3, 0, 1.31], [0, -2.53, 0], [-0.2, 0, -2.32]]}, {"site": "O2", "mean": -2.35, "tensor": [[-2.18, 0, 0.54], [0, -2.89, 0], [0.42, 0, -1.97]]}, {"site": "O3", "mean": -2.33, "tensor": [[-2.8, 0.27, -0.69], [-0.52, -2.23, 0.19], [0.01, 0.5, -1.97]]}], "infrared_active_frequencies_cm-1": [110, 142, 154, 161, 176, 186, 252, 258, 298, 334, 371, 380, 380, 383, 407, 413, 423, 473, 476, 484, 562, 562, 580, 639], "permittivity_that_each_adds": [10.6, 0.2, 0.84, 0.22, 0.05, 0.35, 0.95, 1.72, 2.16, 1.17, 1.06, 0.46, 0.45, 0.68, 0.18, 0.4, 0.69, 0.07, 0.07, 0.07, 0.3, 0.24, 0.3, 0.03], "other_optical_frequencies_cm-1": [172, 175, 182, 328, 344, 383, 393, 402, 432, 475, 475, 538, 573, 587, 671], "highest_polar_longitudinal_frequency_cm-1": 728}, "ground_state": {"method": "r²SCAN+U", "program": "dft", "energy_above_hull_meV_per_atom": 32, "magnetic_order": "antiferromagnetic"}, "notes_on_the_results": {"notes": ["Of the 23.3 that the ions add to the mean permittivity, 10.6 comes from the vibration at 110 cm⁻¹ (kinetic energy 50% Ti, 29% Zn and 15% O) and 2.16 from that at 298 cm⁻¹ (44% Ti, 23% O, 22% Mg and 11% Zn). The polar vibrations' mean frequency, weighted by what each adds and taken over inverse squares, is 149 cm⁻¹.", "The lowest optical vibration's kinetic energy is 50% Ti, 29% Zn and 15% O, and the highest one's 100% O.", "Where the gap without exact exchange is narrow or closed, as it is here, HSE06's electronic permittivity can be far off.", "The structure's symmetry forbids piezoelectricity.", "For comparison, the crystal was relaxed again and calculated wholly in PBEsol, with a U of 4 eV on Ti. Its volume there is 0.7% larger. Its gap on the k-mesh is then 1.56 eV. That gives a mean electronic permittivity of 4.88 and a static one of 15.5, with the lowest vibration at 143 cm⁻¹. That relaxation, and any run in PBEsol with phonons or Berry phases, count in this record's times, but not in its values.", "The remaining notes are on the crystal's structure and ground state.", "The crystal's relaxation began in space group R-3m with 14 atoms in the primitive cell, and didn't keep that symmetry.", "Learned potentials relaxed some other structures of this formula and put them higher, and DFT didn't calculate them, so one may still be lower."]}, "run_times": {"this_property": ["r²SCAN+U finite-difference Γ-point phonons with their ground state (28 atoms, 72 k-points, spin-polarised): 39 min on 16 vCPUs (Intel Xeon).", "r²SCAN+U single point with Berry-phase polarisation, 26 runs (28 atoms, 210 k-points, spin-polarised): 66 s to 7.0 min each on 16 vCPUs, summing to 82 min.", "HSE06 single point (28 atoms, 36 k-points, spin-polarised): 18 min on 16 vCPUs (Intel Xeon).", "HSE06 DFPT permittivity and Born charges with their ground state (28 atoms, 36 k-points, further k-points of its own for the field's response, spin-polarised): 35 min on 32 vCPUs (Intel Xeon).", "PBEsol+U single point, 2 runs (28 atoms, 36 k-points, spin-polarised): 43 to 94 s each on 4 vCPUs (Intel Xeon).", "PBEsol+U single point (28 atoms, 126 k-points, spin-polarised): 36 s on 16 vCPUs (Intel Xeon).", "PBEsol+U search for the lowest filling of the orbitals (28 atoms, 8 k-points, spin-polarised, light settings): 4.2 min on 4 vCPUs (Intel Xeon).", "PBEsol+U relaxation (28 atoms, 36 k-points, spin-polarised, 8 steps): 41 s on 16 vCPUs (Intel Xeon).", "PBEsol+U single point with band energies, 3 runs (28 atoms, 126 k-points, spin-polarised): from 20 s (bands at 20 k-points) to 62 s (bands at 97 k-points) on 16 vCPUs (Intel Xeon), summing to 2.0 min.", "PBEsol+U DFPT Γ-point phonons, permittivity and Born charges with their ground state (28 atoms, 60 k-points, further k-points of its own for the field's response, spin-polarised): 19 min on 16 vCPUs (Intel Xeon).", "Together these used 62 vCPU-hours."]}}